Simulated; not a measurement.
{"material": "Ge/In₀.₁₈₇₅Al₀.₈₁₂₅As₀.₇₅P₀.₂₅ on Ge(110)", "family": "junctions between semiconductors of different families", "design": {"substrate": "Ge", "face": "110", "first": "Ge", "second": "In0.1875Al0.8125As0.75P0.25"}, "junction": "Ge/In₀.₁₈₇₅Al₀.₈₁₂₅As₀.₇₅P₀.₂₅ on Ge(110)", "substrate": "Ge", "face": "110", "method": "VASP. Each layer is strained to the substrate's lattice and relaxed in r²SCAN+rVV10. Its band edges are HSE06's, plus the shift that spin–orbit coupling gives the valence edge in r²SCAN. A superlattice of the two, relaxed in r²SCAN, lines them up. An alloy's conduction edge is the centre of its lowest unfolded valley. Its valence edge comes from the centre of its cell's three top levels, split again by the standard three-band formula, with its parents' calculated splitting under this strain and the cell's own strength of spin–orbit coupling.", "check_against_measurements": {"summary": "Against 14 measured junctions between families, the barrier for holes missed by 0.38 eV on average and by up to 0.75. Ten have germanium or its tin alloy as one side, six of them from one laboratory, and all ten steps came out too large in size. Only two join a III–V to a II–VI, and both came out about 0.2 eV too small. The other two, with silicon and copper chloride, came out 0.6 eV too small, and silicon-rich layers were left out of these rules after that was seen. Ten were measured on (001), where the offset depends on the interface's make-up, and all were calculated on (110). Barriers for electrons missed by 0.34 on average, their changes were no better than predicting none, and the gaps weren't scored.", "properties": {"barrier for holes": {"bar": "missed, with values 0.38 eV off on average against a bar of 0.34, though its error in a change is 0.17 where predicting no change has 0.49", "least_change_taken_as_resolved": "0.65 eV"}}, "failed": {"barrier for electrons": "an error in a change of 0.34 eV, against a bar of 0.17 and 0.33 for predicting no change"}}, "limits": "The atoms are at rest and the interfaces abrupt. Each layer is taken as coherent and uniform, whether or not it could be grown so. This method's gaps are mostly too small, by up to about 0.3 eV in cubic III–V compounds, 0.5 in cubic II–VI ones and 0.9 in ZnO, so it can close a narrow gap that is really open. Real interfaces between families mix and dope each other, which is left out. Against the centre of the top levels in cells of 256 atoms, in r²SCAN without spin–orbit coupling, an alloy's valence edge was mostly within 0.04 eV, but up to 0.12 too low in alloys of very unlike anions, whose highest, partly localised level lay up to 0.18 above it. The small cell also mixes the valleys, so the conduction edge can lie 0.3 eV above the cell's lowest level, and is then uncertain by about 0.1.", "definition": "A barrier is the step in energy that a carrier meets in passing from the first layer into the second, as the mean of the superlattice's two interfaces. For electrons it is the second layer's conduction edge less the first's, and for holes the first layer's valence edge less the second's.", "barriers_eV": {"HSE06": {"electrons": 0.047, "holes": 1.138}, "HSE06 with spin–orbit coupling": {"electrons": 0.047, "holes": 1.16}}, "alignment_as_calculated": "of type I, with both carriers in the first layer, though its smaller barrier is near enough to zero for the method's error to change the type", "first_layer": {"material": "Ge", "cell": "four atoms", "unstrained_a_by_Vegards_law_A": 5.65, "mean_strain_in_plane_percent": 0.0, "strain_along_growth_axis_percent": -0.0, "mean_tensile_stress_in_plane_GPa": -0.1, "mean_bond_lengths_A": {"Ge–Ge": 2.447}, "band_gap_eV": {"HSE06": 0.812, "HSE06 with spin–orbit coupling": 0.716}, "HSE06_valleys_above_conduction_edge_eV": {"L": [-0.0, -0.0, 0.0, 0.0], "Γ": [0.09], "Δ": [0.24, 0.24, 0.24], "X": [0.44, 0.44, 0.44]}, "r2SCAN_splitting_of_top_two_valence_bands_eV": 0.0, "structure_before_relaxing": {"cell_A": [[3.995, 0.0, 0.0], [0.0, 5.65, 0.0], [0.0, 0.0, 3.995]], "symbols": ["Ge", "Ge", "Ge", "Ge"], "positions_A": [[0.0, 0.0, 0.999], [0.0, 1.412, 2.996], [1.998, 2.825, 2.996], [1.998, 4.238, 0.999]]}, "structure_after_relaxing": {"cell_A": [[3.995, 0.0, 0.0], [0.0, 5.65, 0.0], [0.0, 0.0, 3.995]], "symbols": ["Ge", "Ge", "Ge", "Ge"], "positions_A": [[0.0, 0.0, 0.999], [0.0, 1.412, 2.996], [1.998, 2.825, 2.996], [1.998, 4.238, 0.999]]}}, "second_layer": {"material": "In0.1875Al0.8125As0.75P0.25", "cell": "one special quasirandom structure of 32 atoms", "unstrained_a_by_Vegards_law_A": 5.694, "mean_strain_in_plane_percent": -0.77, "strain_along_growth_axis_percent": 0.35, "mean_tensile_stress_in_plane_GPa": -1.1, "mean_bond_lengths_A": {"Al–As": 2.446, "Al–P": 2.385, "In–As": 2.591, "In–P": 2.527}, "band_gap_eV": {"HSE06": 1.997, "HSE06 with spin–orbit coupling": 1.923}, "HSE06_valleys_above_conduction_edge_eV": {"X": [0.05, 0.05, 0.0], "Δ": [0.17, 0.18, 0.11], "Γ": [0.62], "L": [0.76, 0.76, 0.68, 0.67]}, "splitting_of_top_two_valence_bands_from_its_parents_under_this_strain_eV": 0.06, "small_cells_own_highest_level_above_the_valence_edge_eV": 0.018, "structure_before_relaxing": {"cell_A": [[7.99, 0.0, 0.0], [0.0, 11.3, 0.0], [0.0, 0.0, 8.09]], "symbols": ["Al", "As", "In", "As", "Al", "P", "In", "P", "Al", "As", "In", "As", "Al", "P", "Al", "As", "Al", "As", "Al", "As", "Al", "As", "Al", "As", "Al", "As", "Al", "As", "Al", "P", "Al", "As"], "positions_A": [[0.0, 0.0, 1.011], [0.0, 1.412, 3.034], [1.998, 2.825, 3.034], [1.998, 4.238, 1.011], [0.0, 0.0, 5.056], [0.0, 1.412, 7.079], [1.998, 2.825, 7.079], [1.998, 4.238, 5.056], [0.0, 5.65, 1.011], [0.0, 7.062, 3.034], [1.998, 8.475, 3.034], [1.998, 9.888, 1.011], [0.0, 5.65, 5.056], [0.0, 7.062, 7.079], [1.998, 8.475, 7.079], [1.998, 9.888, 5.056], [3.995, 0.0, 1.011], [3.995, 1.412, 3.034], [5.993, 2.825, 3.034], [5.993, 4.238, 1.011], [3.995, 0.0, 5.056], [3.995, 1.412, 7.079], [5.993, 2.825, 7.079], [5.993, 4.238, 5.056], [3.995, 5.65, 1.011], [3.995, 7.062, 3.034], [5.993, 8.475, 3.034], [5.993, 9.888, 1.011], [3.995, 5.65, 5.056], [3.995, 7.062, 7.079], [5.993, 8.475, 7.079], [5.993, 9.888, 5.056]]}, "structure_after_relaxing": {"cell_A": [[7.99, 0.0, 0.0], [0.0, 11.3, 0.0], [0.0, 0.0, 8.081]], "symbols": ["Al", "As", "In", "As", "Al", "P", "In", "P", "Al", "As", "In", "As", "Al", "P", "Al", "As", "Al", "As", "Al", "As", "Al", "As", "Al", "As", "Al", "As", "Al", "As", "Al", "P", "Al", "As"], "positions_A": [[-0.042, 0.011, 0.948], [-0.085, 1.331, 3.035], [1.996, 2.89, 3.071], [1.996, 4.419, 0.988], [-0.047, 0.005, 5.112], [-0.101, 1.353, 7.065], [1.959, 2.829, 7.035], [1.995, 4.421, 5.079], [-0.045, 5.715, 0.947], [-0.099, 6.978, 3.038], [1.99, 8.497, 3.029], [1.987, 9.953, 0.885], [0.0, 5.68, 5.113], [-0.008, 7.073, 7.062], [1.997, 8.409, 7.07], [1.987, 9.953, 5.174], [4.03, -0.025, 0.99], [4.08, 1.335, 3.035], [5.997, 2.846, 3.033], [6.002, 4.222, 0.978], [4.034, -0.032, 5.071], [4.095, 1.357, 7.066], [6.035, 2.799, 7.067], [6.001, 4.228, 5.082], [4.045, 5.707, 0.942], [4.093, 6.98, 3.038], [5.999, 8.474, 3.037], [5.999, 9.823, 0.989], [3.999, 5.672, 5.118], [4.003, 7.073, 7.062], [5.992, 8.399, 7.063], [5.999, 9.825, 5.071]]}}, "superlattice_before_relaxing": {"cell_A": [[7.99, 0.0, 0.0], [0.0, 11.3, 0.0], [0.0, 0.0, 32.142]], "symbols": ["Ge", "Ge", "Ge", "Ge", "Ge", "Ge", "Ge", "Ge", "Ge", "Ge", "Ge", "Ge", "Ge", "Ge", "Ge", "Ge", "Ge", "Ge", "Ge", "Ge", "Ge", "Ge", "Ge", "Ge", "Ge", "Ge", "Ge", "Ge", "Ge", "Ge", "Ge", "Ge", "Ge", "Ge", "Ge", "Ge", "Ge", "Ge", "Ge", "Ge", "Ge", "Ge", "Ge", "Ge", "Ge", "Ge", "Ge", "Ge", "Ge", "Ge", "Ge", "Ge", "Ge", "Ge", "Ge", "Ge", "Ge", "Ge", "Ge", "Ge", "Ge", "Ge", "Ge", "Ge", "Al", "As", "In", "As", "Al", "P", "In", "P", "Al", "As", "In", "As", "Al", "P", "Al", "As", "Al", "As", "Al", "As", "Al", "As", "Al", "As", "Al", "As", "Al", "As", "Al", "P", "Al", "As", "Al", "As", "In", "As", "Al", "P", "In", "P", "Al", "As", "In", "As", "Al", "P", "Al", "As", "Al", "As", "Al", "As", "Al", "As", "Al", "As", "Al", "As", "Al", "As", "Al", "P", "Al", "As"], "positions_A": [[7.99, 0.0, 0.999], [7.99, 1.412, 2.996], [1.998, 2.825, 2.996], [1.998, 4.238, 0.999], [7.99, 0.0, 4.994], [7.99, 1.412, 6.992], [1.998, 2.825, 6.992], [1.998, 4.238, 4.994], [7.99, 0.0, 8.989], [7.99, 1.412, 10.987], [1.998, 2.825, 10.987], [1.998, 4.238, 8.989], [7.99, 0.0, 12.984], [7.99, 1.412, 14.982], [1.998, 2.825, 14.982], [1.998, 4.238, 12.984], [7.99, 5.65, 0.999], [7.99, 7.062, 2.996], [1.998, 8.475, 2.996], [1.998, 9.888, 0.999], [7.99, 5.65, 4.994], [7.99, 7.062, 6.992], [1.998, 8.475, 6.992], [1.998, 9.888, 4.994], [7.99, 5.65, 8.989], [7.99, 7.062, 10.987], [1.998, 8.475, 10.987], [1.998, 9.888, 8.989], [7.99, 5.65, 12.984], [7.99, 7.062, 14.982], [1.998, 8.475, 14.982], [1.998, 9.888, 12.984], [3.995, 0.0, 0.999], [3.995, 1.412, 2.996], [5.993, 2.825, 2.996], [5.993, 4.238, 0.999], [3.995, 0.0, 4.994], [3.995, 1.412, 6.992], [5.993, 2.825, 6.992], [5.993, 4.238, 4.994], [3.995, 0.0, 8.989], [3.995, 1.412, 10.987], [5.993, 2.825, 10.987], [5.993, 4.238, 8.989], [3.995, 0.0, 12.984], [3.995, 1.412, 14.982], [5.993, 2.825, 14.982], [5.993, 4.238, 12.984], [3.995, 5.65, 0.999], [3.995, 7.062, 2.996], [5.993, 8.475, 2.996], [5.993, 9.888, 0.999], [3.995, 5.65, 4.994], [3.995, 7.062, 6.992], [5.993, 8.475, 6.992], [5.993, 9.888, 4.994], [3.995, 5.65, 8.989], [3.995, 7.062, 10.987], [5.993, 8.475, 10.987], [5.993, 9.888, 8.989], [3.995, 5.65, 12.984], [3.995, 7.062, 14.982], [5.993, 8.475, 14.982], [5.993, 9.888, 12.984], [7.948, 0.011, 16.928], [7.905, 1.331, 19.015], [1.996, 2.89, 19.051], [1.996, 4.419, 16.968], [7.943, 0.005, 21.092], [7.889, 1.353, 23.046], [1.959, 2.829, 23.016], [1.995, 4.421, 21.059], [7.946, 5.715, 16.928], [7.891, 6.978, 19.019], [1.99, 8.497, 19.009], [1.987, 9.953, 16.866], [0.0, 5.68, 21.093], [7.983, 7.073, 23.043], [1.997, 8.409, 23.051], [1.987, 9.953, 21.155], [4.03, 11.275, 16.97], [4.08, 1.335, 19.016], [5.997, 2.846, 19.014], [6.002, 4.222, 16.958], [4.034, 11.268, 21.051], [4.095, 1.357, 23.047], [6.035, 2.799, 23.047], [6.001, 4.228, 21.062], [4.045, 5.707, 16.922], [4.093, 6.98, 19.019], [5.999, 8.474, 19.017], [5.999, 9.823, 16.97], [3.999, 5.672, 21.099], [4.003, 7.073, 23.043], [5.992, 8.399, 23.043], [5.999, 9.825, 21.051], [7.948, 0.011, 25.009], [7.905, 1.331, 27.096], [1.996, 2.89, 27.132], [1.996, 4.419, 25.049], [7.943, 0.005, 29.173], [7.889, 1.353, 31.127], [1.959, 2.829, 31.097], [1.995, 4.421, 29.14], [7.946, 5.715, 25.009], [7.891, 6.978, 27.1], [1.99, 8.497, 27.09], [1.987, 9.953, 24.946], [0.0, 5.68, 29.174], [7.983, 7.073, 31.123], [1.997, 8.409, 31.132], [1.987, 9.953, 29.236], [4.03, 11.275, 25.051], [4.08, 1.335, 27.096], [5.997, 2.846, 27.095], [6.002, 4.222, 25.039], [4.034, 11.268, 29.132], [4.095, 1.357, 31.127], [6.035, 2.799, 31.128], [6.001, 4.228, 29.143], [4.045, 5.707, 25.003], [4.093, 6.98, 27.1], [5.999, 8.474, 27.098], [5.999, 9.823, 25.051], [3.999, 5.672, 29.18], [4.003, 7.073, 31.123], [5.992, 8.399, 31.124], [5.999, 9.825, 29.132]]}, "superlattice_after_relaxing": {"cell_A": [[7.99, 0.0, 0.0], [0.0, 11.3, 0.0], [0.0, 0.0, 32.142]], "symbols": ["Ge", "Ge", "Ge", "Ge", "Ge", "Ge", "Ge", "Ge", "Ge", "Ge", "Ge", "Ge", "Ge", "Ge", "Ge", "Ge", "Ge", "Ge", "Ge", "Ge", "Ge", "Ge", "Ge", "Ge", "Ge", "Ge", "Ge", "Ge", "Ge", "Ge", "Ge", "Ge", "Ge", "Ge", "Ge", "Ge", "Ge", "Ge", "Ge", "Ge", "Ge", "Ge", "Ge", "Ge", "Ge", "Ge", "Ge", "Ge", "Ge", "Ge", "Ge", "Ge", "Ge", "Ge", "Ge", "Ge", "Ge", "Ge", "Ge", "Ge", "Ge", "Ge", "Ge", "Ge", "Al", "As", "In", "As", "Al", "P", "In", "P", "Al", "As", "In", "As", "Al", "P", "Al", "As", "Al", "As", "Al", "As", "Al", "As", "Al", "As", "Al", "As", "Al", "As", "Al", "P", "Al", "As", "Al", "As", "In", "As", "Al", "P", "In", "P", "Al", "As", "In", "As", "Al", "P", "Al", "As", "Al", "As", "Al", "As", "Al", "As", "Al", "As", "Al", "As", "Al", "As", "Al", "P", "Al", "As"], "positions_A": [[7.975, 0.012, 0.968], [7.986, 1.515, 2.929], [1.997, 2.932, 3.008], [1.99, 4.364, 1.047], [7.992, 0.111, 4.951], [7.991, 1.517, 6.962], [1.998, 2.928, 7.001], [1.998, 4.327, 5.006], [7.989, 0.103, 8.964], [7.992, 1.517, 10.966], [1.998, 2.932, 10.974], [1.997, 4.348, 8.985], [7.996, 0.119, 12.974], [7.98, 1.462, 15.018], [1.998, 2.857, 14.9], [1.998, 4.351, 12.965], [7.97, 5.741, 1.0], [7.982, 7.189, 2.98], [1.994, 8.593, 2.998], [1.987, 9.887, 0.937], [7.99, 5.74, 4.959], [7.989, 7.162, 6.959], [1.997, 8.577, 6.98], [1.999, 9.995, 4.991], [7.988, 5.757, 8.966], [7.991, 7.167, 10.965], [1.997, 8.579, 10.97], [1.997, 9.99, 8.975], [7.995, 5.773, 12.973], [7.978, 7.115, 15.017], [1.998, 8.513, 14.908], [1.998, 9.996, 12.963], [4.001, -0.022, 1.022], [3.998, 1.512, 2.948], [5.992, 2.942, 2.967], [6.005, 4.279, 0.921], [3.993, 0.115, 4.967], [3.995, 1.518, 6.973], [5.992, 2.928, 6.984], [5.991, 4.329, 4.98], [3.997, 0.101, 8.969], [3.994, 1.517, 10.965], [5.993, 2.931, 10.988], [5.993, 4.34, 8.983], [3.99, 0.118, 12.969], [4.006, 1.462, 15.009], [5.993, 2.869, 14.913], [5.993, 4.368, 12.977], [4.019, 5.723, 0.983], [4.003, 7.187, 2.961], [5.995, 8.6, 3.013], [5.995, 9.867, 0.938], [3.994, 5.745, 4.951], [3.996, 7.163, 6.956], [5.993, 8.58, 6.984], [5.991, 10.006, 4.999], [3.997, 5.757, 8.964], [3.995, 7.167, 10.965], [5.993, 8.58, 10.99], [5.993, 9.986, 8.986], [3.991, 5.773, 12.975], [4.008, 7.116, 15.02], [5.993, 8.529, 14.916], [5.993, 10.018, 12.976], [7.956, -0.012, 16.998], [7.909, 1.242, 19.105], [1.997, 2.795, 19.039], [1.999, 4.272, 16.893], [7.944, -0.107, 21.147], [7.889, 1.255, 23.08], [1.961, 2.727, 23.012], [1.994, 4.326, 21.054], [7.952, 5.614, 16.973], [7.899, 6.873, 19.059], [1.994, 8.399, 19.007], [1.998, 9.935, 16.905], [0.002, 5.586, 21.134], [7.984, 6.975, 23.075], [1.998, 8.307, 23.07], [1.987, 9.842, 21.168], [4.031, 11.288, 16.982], [4.078, 1.243, 19.082], [5.995, 2.734, 19.059], [5.992, 4.144, 17.019], [4.036, 11.154, 21.09], [4.098, 1.255, 23.071], [6.036, 2.699, 23.062], [6.002, 4.139, 21.087], [4.035, 5.619, 16.982], [4.086, 6.875, 19.075], [5.996, 8.361, 19.016], [5.993, 9.817, 17.016], [3.996, 5.574, 21.146], [4.002, 6.974, 23.078], [5.992, 8.295, 23.054], [6.001, 9.712, 21.057], [7.948, -0.09, 25.033], [7.904, 1.232, 27.112], [1.996, 2.787, 27.137], [1.995, 4.314, 25.05], [7.942, -0.104, 29.178], [7.902, 1.28, 31.105], [1.95, 2.796, 31.154], [1.994, 4.321, 29.138], [7.947, 5.612, 25.03], [7.89, 6.88, 27.115], [1.991, 8.397, 27.099], [1.987, 9.857, 24.958], [0.0, 5.569, 29.179], [7.989, 6.994, 31.113], [1.997, 8.339, 31.156], [1.988, 9.857, 29.242], [4.031, 11.174, 25.071], [4.082, 1.236, 27.112], [5.997, 2.743, 27.09], [6.001, 4.123, 25.047], [4.039, 11.159, 29.139], [4.08, 1.297, 31.105], [6.042, 2.733, 31.138], [6.001, 4.122, 29.126], [4.043, 5.604, 25.027], [4.094, 6.883, 27.115], [5.998, 8.371, 27.089], [5.999, 9.725, 25.051], [3.998, 5.56, 29.182], [3.996, 6.992, 31.108], [5.991, 8.33, 31.136], [6.001, 9.716, 29.117]]}, "run_times": ["r²SCAN+rVV10 relaxation of a strained layer in VASP, 2 runs (4 to 32 atoms): 65 to 802 s each on 16 vCPUs (AMD EPYC, Intel Xeon).", "r²SCAN and HSE06 levels of a strained layer in VASP, 2 runs (4 to 32 atoms): 246 to 878 s each on 16 vCPUs (AMD EPYC, Intel Xeon).", "r²SCAN levels of a strained layer, without and with spin–orbit coupling, in VASP, 2 runs (4 to 32 atoms): 62 to 340 s each on 16 vCPUs (AMD EPYC, Intel Xeon).", "r²SCAN relaxation of the superlattice in VASP (128 atoms): 2,178 s on 60 vCPUs (Intel Xeon)."]}